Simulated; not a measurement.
{"formula": "ZrMo2O8", "space_group": "Pmn2_1", "property": "spin–orbit splittings at the band edges", "method": {"name": "r²SCAN with spin–orbit coupling", "program": "dft", "known_error": "In our tests on 11 semiconductors with no atom heavier than tellurium, r²SCAN's split-off energies were typically 5% under the measured ones (in Carrier and Wei, arXiv:cond-mat/0403409), while its gaps are usually too narrow, and its spin splittings have had only one test against measurement (Sakano et al., arXiv:1205.3005)."}, "notes": ["The bands, and so the gap, were made self-consistent with spin–orbit coupling, with no atom moved.", "Coordinates of k are in the reciprocal axes of the conventional cell.", "The remaining notes are on the crystal's structure and ground state.", "A real form can lie above another if it is made at high pressure or temperature. DFT can also misrank two forms, as r²SCAN puts rutile above anatase, and hcp Co above bcc.", "In a wide-gap oxide of Ti, V, Nb, Ta, Mo or W, the gap in r²SCAN is typically 0 to 15% below the measured edge of absorption, by our tests."], "caution": "The crystal's structure or ground state is in some doubt; see the notes after the results.", "values": {"r²SCAN_gap_without_the_coupling_eV": 3.62, "r²SCAN_gap_with_the_coupling_eV": 3.62, "valence_top_at": "zone-boundary point k = (0.5, 0, 0.5)", "conduction_bottom_at": "zone-boundary point k = (0, 0.5, 0)", "valence_spin_splitting_meV": 0, "valence_spin_splitting_coefficient_α_eV_Å": "under 0.05", "conduction_spin_splitting_meV": 0, "conduction_spin_splitting_coefficient_α_eV_Å": "under 0.05"}, "structure": {"cell": {"a": 5.908, "b": 7.34, "c": 9.195}, "sites": [["Zr", "2a", 0, 0.2389, 0], ["Mo", "2a", 0, 0.0781, 0.4012], ["Mo", "2a", 0, 0.5459, 0.6759], ["O", "2a", 0, 0.127, 0.2119], ["O", "2a", 0, 0.2757, 0.4992], ["O", "2a", 0, 0.3495, 0.7952], ["O", "2a", 0, 0.724, 0.7926], ["O", "4b", 0.2433, 0.9454, 0.447], ["O", "4b", 0.2455, 0.4197, 0.0725]], "relaxed_in": "r²SCAN", "starting_structure": "a calculated one from the Materials Project"}, "ground_state": {"method": "r²SCAN", "program": "dft", "energy_above_hull_meV_per_atom": 8, "magnetic_order": "none"}, "notes_on_the_results": {"notes": ["Without the coupling, neither edge is a threefold level that lies clear of the other bands, so no split-off energy is given.", "Spins at the valence edge: the band's two branches lie within 1 meV of each other. Near the zone-boundary point k = (0.5, 0, 0.5) they have no splitting that is linear in k, or one with a coefficient under 0.05 eV Å.", "Spins at the conduction edge: the band's two branches lie within 1 meV of each other. Near the zone-boundary point k = (0, 0.5, 0) they have no splitting that is linear in k, or one with a coefficient under 0.05 eV Å.", "The remaining notes are on the crystal's structure and ground state.", "The crystal lies 8 meV per atom above another structure of this formula, a measured one (COD 1540280) in space group C2/c."]}, "run_times": {"this_property": ["r²SCAN+SOC single point with band energies (22 atoms, 24 k-points, with a search for the band edges): 6.0 min on 16 vCPUs (AMD EPYC)."]}}